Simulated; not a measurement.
{"material": "amorphous C₄₉H₂₄Si₁₇N₁₀ at 1.893 g/cm³", "family": "covalent amorphous films", "design": {"base": "C", "second": "N", "second_percent": 10, "third": "Si", "third_percent": 17, "fourth": "H", "fourth_percent": 24, "packing": 70}, "nominal_atomic_percent": {"C": 49.0, "H": 24.0, "N": 10.0, "Si": 17.0}, "method": "One cell of this glass, which learned potentials quenched from the melt and DFT then relaxed. One cell's values scatter about the glass's. Springs hindered gas molecules from forming while it was hot, and where there is Si they also hinder any O from bonding to C or H. The density is an input. So fast a quench leaves far more dangling bonds than a real film has, and the composition may really crystallise or unmix. VASP then calculated the cells in r²SCAN+rVV10 at one k-point, without spin. A cell counts as relaxed if no force is over 0.15 eV/Å. A learned potential proposes how the ions follow a strain or a field, and directions in which it slides are pinned. That can leave one cell's modulus a fifth too high. The moduli are Voigt's averages, an upper bound. Neighbours are counted within 0.4 Å of the sum of their covalent radii but not across four-membered rings, and their means are over the atoms other than hydrogen. The mean bond length averages each kind of bond's median, and leaves out bonds to hydrogen. The formation energy is from the elements' crystals and molecules, whose runs had their own cutoff and k-meshes, with no correction. The electrons' responses are plain r²SCAN's. The spectrum is of independent electrons on a finer mesh, with the empty bands raised by HSE06's shift. The index is at 633 nm, from ε∞ in a finite field, with that spectrum's dispersion. A defect's absorption can pull a cell's index below √ε∞.", "check_against_measurements": {"summary": "Against measurements on deposited films, at their measured densities, this method's mean error, and its root-mean-square error in a change, were: Young's modulus 15% high and 31% (9 cases, and 4 with no value); index 31% high and 76% (10 cases, and 7 with no value); dielectric constant κ 4% low and 23% (13 cases, and 1 with no value). Over amorphous materials of all sorts, they were 1% high and 2% for 50 bond lengths, and 1% high and 13% for 53 coordination numbers. The index did no better than predicting no change. No formation energy or thermal conductivity was compared.", "properties": {"Young's modulus": {"bar": "missed, with an error in a change of 31%, against a bar of 22% and 143% for predicting no change", "least_change_taken_as_resolved": "37%"}, "dielectric constant κ": {"bar": "missed, with an error in a change of 23%, against a bar of 15% and 40% for predicting no change", "least_change_taken_as_resolved": "27%"}, "mean bond length": {"bar": "missed, with an error in a change of 2.7% among films, against a bar of 2% and 22% for predicting no change", "least_change_taken_as_resolved": "4%"}, "mean coordination number": {"bar": "missed, with an error in a change of 13% (15% among films), against a bar of 10% and 69% for predicting no change", "least_change_taken_as_resolved": "17%"}}, "failed": {"refractive index": "an error in a change of 76%, against a bar of 3.5% and 18% for predicting no change"}}, "atoms_in_the_cell": {"C": 58, "H": 28, "N": 12, "Si": 20}, "density_g_per_cm3": 1.893, "youngs_modulus_gpa": 104.889, "mean_coordination": 3.289, "mean_bond_length_angstrom": 1.651, "formation_energy_ev_per_atom": 0.026, "pressure_gpa": -0.17, "bulk_modulus_gpa": 69.608, "shear_modulus_gpa": 41.994, "hse06_gap_between_levels_at_gamma_ev": 0.367, "failures": ["It gave no response to a field. Its gap in r²SCAN is under 0.25 eV, which is too narrow for a finite field."], "structure_from_the_learned_potential": {"cubic_cell_side_angstrom": 10.846, "positions_angstrom": {"C": [[7.888, 4.624, 4.57], [2.179, 9.919, 2.728], [6.669, 1.978, 2.9], [6.956, 1.111, 1.853], [2.222, 9.505, 9.635], [4.956, 10.315, 6.333], [4.426, 10.516, 7.724], [8.225, 0.471, 1.759], [8.756, 10.83, 0.553], [4.157, 6.041, 3.321], [2.855, 6.301, 2.626], [3.025, 4.303, 4.737], [6.368, 8.023, 1.114], [10.096, 10.417, 0.417], [9.168, 9.3, 6.791], [7.777, 7.104, 3.325], [8.983, 0.872, 5.628], [4.41, 9.979, 3.931], [0.1, 4.287, 1.903], [5.781, 9.773, 3.708], [5.464, 4.621, 4.767], [8.004, 3.318, 10.2], [9.435, 8.099, 7.32], [6.585, 6.388, 3.517], [5.262, 2.474, 2.694], [6.543, 5.763, 8.019], [5.326, 6.681, 2.898], [4.238, 5.032, 4.316], [5.847, 1.067, 0.937], [1.875, 9.103, 0.281], [4.018, 10.192, 5.297], [9.059, 5.395, 4.474], [1.395, 9.852, 1.507], [0.066, 3.522, 3.138], [3.57, 9.881, 2.778], [5.296, 7.461, 1.703], [4.824, 1.85, 1.393], [1.01, 10.454, 6.89], [1.474, 10.033, 3.972], [10.273, 10.576, 2.877], [3.594, 2.208, 0.742], [8.525, 1.009, 4.186], [3.421, 7.466, 7.539], [6.677, 9.81, 4.736], [7.119, 4.085, 0.339], [2.212, 2.212, 9.521], [8.993, 0.371, 2.981], [7.608, 2.144, 3.979], [8.025, 3.212, 4.781], [6.635, 5.218, 4.302], [0.117, 4.896, 0.848], [8.966, 6.656, 3.866], [10.386, 10.061, 9.818], [3.269, 1.793, 10.334], [0.129, 10.274, 4.06], [6.321, 10.183, 6.045], [0.06, 10.293, 1.599], [1.414, 2.582, 8.654]], "H": [[5.848, 0.51, 0.008], [10.313, 7.566, 6.939], [7.705, 9.567, 4.512], [5.543, 3.762, 5.425], [6.66, 5.647, 6.93], [6.128, 9.553, 2.712], [2.561, 3.818, 3.875], [5.235, 0.012, 8.374], [6.384, 3.462, 0.823], [2.624, 7.363, 2.576], [4.618, 2.181, 3.532], [3.256, 3.529, 5.474], [3.969, 1.133, 9.838], [6.567, 4.901, 10.7], [3.689, 0.475, 7.721], [4.311, 7.489, 1.236], [4.103, 9.803, 1.839], [9.861, 7.255, 3.735], [0.938, 2.865, 3.208], [10.041, 2.858, 3.1], [2.933, 2.902, 1.252], [2.866, 5.922, 1.6], [8.84, 2.838, 10.724], [7.756, 8.002, 2.723], [2.015, 5.808, 3.107], [5.187, 3.561, 2.642], [7.717, 4.581, 1.107], [2.644, 8.401, 0.599]], "N": [[7.731, 0.562, 8.502], [10.608, 3.461, 6.192], [4.094, 5.306, 8.877], [8.357, 3.13, 7.658], [7.867, 5.913, 8.669], [10.385, 4.664, 8.836], [1.537, 6.581, 9.658], [10.012, 7.182, 10.029], [5.02, 8.153, 9.387], [5.671, 2.7, 8.561], [7.742, 8.784, 9.418], [1.751, 5.056, 7.252]], "Si": [[6.377, 8.477, 10.34], [8.713, 4.354, 8.824], [3.686, 9.011, 8.626], [2.627, 7.657, 5.935], [2.55, 6.027, 8.416], [0.565, 3.884, 7.68], [1.785, 5.487, 5.554], [8.723, 7.427, 8.899], [9.063, 2.657, 6.183], [7.308, 2.269, 8.768], [0.097, 5.716, 10.079], [10.673, 4.525, 4.774], [2.232, 9.946, 5.632], [7.874, 10.672, 6.903], [10.336, 10.433, 5.831], [0.647, 8.2, 9.984], [0.963, 10.406, 8.69], [8.525, 10.343, 9.627], [5.396, 4.287, 8.558], [4.972, 6.778, 8.364]]}}, "structure_relaxed_by_dft": {"cubic_cell_side_angstrom": 10.846, "positions_angstrom": {"C": [[7.889, 4.582, 4.587], [2.137, 10.022, 2.705], [6.661, 2.011, 2.87], [6.962, 1.172, 1.8], [2.211, 9.458, 9.629], [4.911, 10.321, 6.336], [4.396, 10.488, 7.739], [8.204, 0.48, 1.736], [8.726, 10.816, 0.529], [4.175, 6.035, 3.361], [2.896, 6.365, 2.64], [3.021, 4.265, 4.711], [6.18, 7.937, 1.074], [10.062, 10.38, 0.412], [9.131, 9.221, 6.766], [7.813, 7.07, 3.343], [8.942, 0.804, 5.613], [4.361, 10.202, 3.91], [0.121, 4.191, 1.893], [5.746, 10.014, 3.676], [5.466, 4.583, 4.787], [8.025, 3.26, 10.196], [9.415, 8.036, 7.334], [6.606, 6.355, 3.546], [5.312, 2.612, 2.597], [6.533, 5.677, 8.013], [5.342, 6.696, 2.993], [4.243, 4.995, 4.319], [5.898, 1.202, 0.838], [1.847, 9.062, 0.291], [3.958, 10.27, 5.299], [9.073, 5.327, 4.466], [1.363, 9.867, 1.499], [0.09, 3.431, 3.127], [3.539, 10.148, 2.751], [5.274, 7.747, 2.013], [4.887, 2.009, 1.286], [0.958, 10.403, 6.869], [1.431, 10.045, 3.951], [10.203, 10.508, 2.87], [3.648, 2.331, 0.642], [8.469, 0.957, 4.184], [3.382, 7.435, 7.514], [6.626, 9.859, 4.707], [7.219, 4.073, 0.365], [2.226, 2.184, 9.471], [8.934, 0.33, 2.965], [7.57, 2.107, 3.983], [8.002, 3.169, 4.792], [6.641, 5.189, 4.338], [0.128, 4.811, 0.839], [8.999, 6.606, 3.873], [10.349, 10.019, 9.83], [3.283, 1.788, 10.293], [0.069, 10.206, 4.048], [6.274, 10.149, 6.05], [0.006, 10.252, 1.598], [1.399, 2.498, 8.609]], "H": [[5.903, 0.648, 10.752], [10.29, 7.486, 6.936], [7.632, 9.529, 4.481], [5.538, 3.701, 5.422], [6.659, 5.539, 6.926], [6.089, 9.898, 2.66], [2.565, 3.803, 3.829], [5.209, 10.829, 8.393], [6.142, 4.094, 0.124], [2.599, 7.412, 2.786], [4.597, 2.38, 3.4], [3.243, 3.466, 5.429], [3.939, 1.045, 9.852], [7.546, 5.118, 0.408], [3.643, 0.437, 7.757], [4.423, 8.418, 2.135], [4.063, 10.227, 1.8], [9.902, 7.203, 3.755], [0.965, 2.771, 3.201], [10.069, 2.754, 3.09], [3.011, 3.087, 1.101], [3.007, 6.219, 1.558], [8.899, 2.789, 10.667], [7.8, 7.991, 2.773], [2.054, 5.742, 2.942], [5.339, 3.701, 2.508], [7.307, 3.674, 1.375], [2.647, 8.399, 0.631]], "N": [[7.728, 0.503, 8.495], [10.6, 3.383, 6.173], [4.076, 5.238, 8.824], [8.346, 3.057, 7.644], [7.871, 5.85, 8.663], [10.385, 4.593, 8.821], [1.545, 6.51, 9.666], [10.021, 7.109, 10.024], [5.018, 8.066, 9.337], [5.674, 2.631, 8.571], [7.746, 8.706, 9.476], [1.722, 5.006, 7.234]], "Si": [[6.303, 8.512, 10.33], [8.704, 4.3, 8.796], [3.684, 8.955, 8.616], [2.511, 7.638, 5.942], [2.541, 5.981, 8.396], [0.554, 3.813, 7.66], [1.782, 5.428, 5.539], [8.711, 7.366, 8.919], [9.056, 2.575, 6.182], [7.306, 2.2, 8.777], [0.1, 5.644, 10.067], [10.681, 4.442, 4.754], [2.194, 9.915, 5.613], [7.83, 10.592, 6.902], [10.288, 10.345, 5.807], [0.662, 8.133, 9.994], [0.912, 10.288, 8.666], [8.493, 10.278, 9.623], [5.389, 4.216, 8.57], [4.956, 6.709, 8.307]]}}, "run_times": ["melt and quenches on learned NEPs in LAMMPS, and an anneal on PET-MAD-S 1.6, 6 runs (118 to 123 atoms): 3,474 to 4,091 s each on 4 vCPUs (Intel Xeon).", "r²SCAN+rVV10 relaxation in VASP, 6 runs (118 to 123 atoms): 332 to 1,405 s each on 16 vCPUs (AMD EPYC, Intel Xeon).", "r²SCAN response to a field in VASP, with no result, 2 runs: 61 to 2,512 s each on 16 vCPUs (Intel Xeon).", "r²SCAN+rVV10 elastic constants in VASP, 6 runs (118 to 123 atoms): 622 to 1,808 s each on 16 vCPUs (AMD EPYC, Intel Xeon).", "HSE06 levels in VASP, 4 runs (118 to 123 atoms): 83 to 126 s each on 16 vCPUs (AMD EPYC, Intel Xeon).", "r²SCAN optical spectrum in VASP, 4 runs (118 to 123 atoms): 294 to 738 s each on 16 vCPUs (Intel Xeon).", "r²SCAN response to a field in VASP, 2 runs (118 to 123 atoms): 1,081 to 1,353 s each on 16 vCPUs (Intel Xeon).", "r²SCAN+rVV10 force constants in VASP, 2 runs (118 to 123 atoms): 641 to 894 s each on 16 vCPUs (AMD EPYC).", "a step, with no result: 10,298 s on 16 vCPUs (AMD EPYC)."]}